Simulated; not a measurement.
{"step": "Si2H6* → 2 SiH3*", "covered_by": "(CH3)3CN*, 5 in the cell, or 2.9 a nm²", "face": "Mo(110)", "about": "Part of a network of reactions for the thermal atomic layer deposition of Mo on itself. The slab was cut from the crystal at rev-vdW-DF2's lattice (a = 3.149 Å), and is 6.7 Å thick, with its lowest 50% of atoms held. In rev-vdW-DF2's tests of this slab with Cl, CO and an adatom, a finer k-mesh than the energies' moved an energy of adsorption by up to 0.03 eV (1.5%), a wider cell (where the site was the same) by 0.02 eV (0.8%), and more held layers by 0.02 eV (0.9%), where the percentages are of those energies' mean size. ", "method": "Plane-wave PAW DFT in our DFT code. rev-vdW-DF2 made the structures and vibrations, from starts that learned potentials proposed, and r²SCAN+rVV10, optB88-vdW and RPBE are single points on those structures. optB88-vdW is close kin to rev-vdW-DF2, so their agreement shows little. RPBE has no dispersion, so it binds large fragments too weakly, to the slab and to each other. A star marks what is adsorbed. Energies are electronic, with no zero-point energy unless they say so. PET-MAD ran with D3 dispersion. The slab is Mo100, with its lowest 50 atoms held, in a cell of 1.75 nm² by 27.5 Å, with a dipole correction. Its k-mesh is 2×2 shifted for structures and 3×3 for energies, which are extrapolated from a Gaussian smearing of 0.2 eV. Each energy had a search for lower electronic states. rev-vdW-DF2's also tested for a magnet, and the other methods have spin only where it found one. In a bond or a structure the slab's atoms are marked (s) and the layer's (l), and z is from the slab's highest atom under the layer alone. Atoms count as bonded within 1.22 times the sum of their covalent radii plus 0.1 Å, and hollows of different stacking aren't told apart. Wavenumbers are with the slab held still, so by the reduced mass the stretch of a bond to one of its atoms is too low, by up to about half where that atom is much the lighter. The layer is held still too, so the stretch of a heavy atom's bond to one of its light atoms can be several times too low. The layer's copies are spectators, and whatever the equation names is added to them. Every structure has that same count, which stay whole on the slab but are arranged anew, and its energy is taken against the layer alone, as its own search arranged it, which needn't be the lowest way. What is added can squeeze the spectators into the rest of a small cell, which can cost more than on a wide face at this coverage. Only a metal atom that is added, bare or in a complex, may bond to spectators, and not if one of its ligands is their like. Any other bond to one counts as another species, and so as another step. Whether such a layer would form, or last at a process's temperature, isn't tested here. Each reactant and product is at its lowest found, in a cell of its own with the whole layer. But Si2H6* was sought by landing the free molecule, so a lower form may lie behind a barrier. A path may pass through such a form, and the values still count from the given one.", "the_layer_alone_in_rev-vdW-DF2": {"copies_by_their_bonds": {"N to 3 Mo": 5}}, "search": "The learned potential PET-MAD began 36 scans and 80 guesses with the bonds half made, and refined the lowest. DFT tried 2 of its lowest paths, and a lower one may exist. Moves between sites, of the spectators too, are taken to be faster than the step.", "known_errors": ["Against 15 barriers of small molecules on Ru, Rh, Ir and NiAl, derived from measurements (three are those of functionals that match molecular beams, one of them RPBE), the mean absolute error was 0.41 eV (46% of the mean size) in rev-vdW-DF2, 0.50 (55%) in r²SCAN+rVV10, 0.35 (39%) in optB88-vdW and 0.16 (18%) in RPBE. On average rev-vdW-DF2 put the 7 from the gas 0.56 eV (77%) too low, the 5 splittings on the surface 0.29 eV (31%) too low and the 3 recombinations 0.28 eV (22%) too high. In rev-vdW-DF2, 29 differences between them of over 0.2 eV (0.87 on average) were 58% off, and 86% had the right sign. So rev-vdW-DF2 missed our pass mark (0.2 eV and 25%, with differences under 50% off and 85% right in sign). RPBE met it. Trends between faces are barely tested. No measured case had a halogen, a precursor or a large ligand, or was on Mo or a silicide.", "That check is of clean faces. Among spectators only two values were checked, water's binding among O on Ru and CO's barrier to burning among O on Rh (with 0.44 of a layer, against the measured 0.5), and the mean absolute error was 0.18 eV (20% of the mean size) in rev-vdW-DF2, 0.33 (37%) in r²SCAN+rVV10, 0.18 (21%) in optB88-vdW and 0.27 (30%) in RPBE. These are too few for a pass.", "A lower arrangement may exist. A fragment that is no step's reactant has seldom had such a start.", "Of 161 random states and tops on covered faces, a search twice as long from another seed found one lower by over 0.1 eV for 29 (18%), by 1.12 eV at most, and only a higher one for 25. It found one for 1 of the 2 that had none.", "In 14 random cases with no spin in the narrower cells, VASP's r²SCAN+rVV10 gave the saddles' heights over their two ends within 0.008 eV of this program's on average (1.0% of their mean size), and 0.04 eV at worst."], "outcome": "On the lowest proposed path DFT couldn't converge this step's saddle, so the barrier is only an estimate, which may be too high or too low. The top is no stationary point: DFT relaxed it with its reacting coordinates held where PET-MAD's path was highest, and with springs on any other bond within the adsorbate that was about to part. Its distances from the slab were held too, as a first relaxation slid away from that point or was otherwise unsound. ", "reaction_energy_eV": {"covered": {"rev-vdW-DF2": -3.67, "r²SCAN+rVV10": -4.31, "optB88-vdW": -3.23, "RPBE": -2.47, "range": "1.84 eV, 54% of their mean size (1.08 eV without RPBE)", "signs": "agree"}}, "in_rev-vdW-DF2": {"apart": {"Si2H6*": "it lies clear of the slab", "SiH3*": "Si to 3 Mo; H to 1 Mo (×2)"}, "at_the_top": {"bonds_to_the_slab_Å": "none, and the nearest contact is 2.67 Å", "own_bonds_Å": {"Si1–H2": 1.49, "Si1–H3": 1.51, "Si1–H4": 1.49, "Si1–Si5": 2.37, "Si5–H6": 1.5, "Si5–H7": 1.5, "Si5–H8": 1.49}, "bader_charge_e": -0.03, "bader_charges_e": {"Si1": 1.95, "H2": -0.65, "H3": -0.65, "H4": -0.65, "Si5": 1.92, "H6": -0.66, "H7": -0.66, "H8": -0.64}, "work_function_eV": {"the_layer_alone": 3.5, "with_it": 3.59}, "to_the_nearest_spectators_Å": ["H8–H(l) 2.29", "H2–C(l) 2.69", "Si5–H(l) 2.80"]}}, "notes": ["Some of the clean face's values are from a cell of another width.", "In RPBE the reactant lies above the free molecule at this structure, so barriers and rates from that state mean little there."], "doubts": ["The barrier to getting through the layer from the gas has no estimate here, and may be what limits this step.", "Some of these results are doubtful; see the notes after them."], "notes_on_the_results": {"doubts": ["On PET-MAD 34 of 56 starts of Si2H6* broke up, so it may split where it reaches the slab, as most of those starts put it in a ready hole in the layer. Its state is only the lowest that stayed whole.", "In rev-vdW-DF2 2 of 3 starts of SiH3* didn't stay as they were. The lowest of those became SiH2* + H*, 0.51 eV below the given state, which may be short-lived."]}, "run_times": ["a search for a fragment's layers with the learned potential PET-MAD (226 atoms): 4,236 s on 16 vCPUs (AMD EPYC).", "anneals by molecular dynamics, and relaxations with a learned potential, and not DFT (170 atoms): 142 s on one shared H100.", "relaxations with a learned potential, and not DFT (170 atoms): 2 s on one shared H100.", "rev-vdW-DF2 relaxation of a slab in our DFT code, 4 runs (170 atoms): 277 to 563 s each on 16 vCPUs (AMD EPYC).", "a run of our DFT code that needed more memory, 3 runs (170 to 178 atoms): 297 to 464 s each on 16 vCPUs (AMD EPYC, Intel Xeon).", "rev-vdW-DF2 single point on a slab in our DFT code, with a search for lower electronic states, 3 runs (170 to 178 atoms): 303 to 436 s each on 32 vCPUs (AMD EPYC).", "a search for a fragment's poses with the learned potential PET-MAD (108 atoms): 342 s on 16 vCPUs (Intel Xeon).", "a search for a fragment's poses among spectators with the learned potential PET-MAD (178 atoms): 1,016 s on 16 vCPUs (AMD EPYC).", "a search for a step's saddles with the learned potential PET-MAD (178 atoms): 6,777 s on 16 vCPUs (Intel Xeon).", "rev-vdW-DF2 search for a saddle and its ends in our DFT code, with the learned potential PET-MAD choosing the steps (178 atoms): 3,499 s on 16 vCPUs (Intel Xeon).", "r²SCAN+rVV10 single point on a slab in our DFT code, with a search for lower electronic states, 2 runs (170 to 178 atoms): 344 to 435 s each on 16 vCPUs (AMD EPYC).", "optB88-vdW single point on a slab in our DFT code, with a search for lower electronic states, 2 runs (170 to 178 atoms): 135 to 202 s each on 16 vCPUs (AMD EPYC).", "RPBE single point on a slab in our DFT code, with a search for lower electronic states, 2 runs (170 to 178 atoms): 136 to 330 s each on 16 vCPUs (AMD EPYC, Intel Xeon).", "rev-vdW-DF2 single point on a slab in our DFT code, with a search for lower electronic states (170 atoms): 106 s on 16 vCPUs (AMD EPYC).", "rev-vdW-DF2 relaxation of a held top in our DFT code, with the learned potential PET-MAD choosing the steps (178 atoms): 237 s on 16 vCPUs (AMD EPYC).", "rev-vdW-DF2 force constants of an adsorbate by finite differences in our DFT code, 2 runs (178 atoms): 1,752 to 1,975 s each on 16 vCPUs (Intel Xeon)."]}